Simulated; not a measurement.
{"formula": "Zr2Pt2GaBi", "space_group": "I-42d", "property": "point defect", "of": {"defect": "Sb on Bi's site"}, "method": {"name": "HSE06 supercell at one k-point, with the atoms held where r²SCAN left them after a search in PBEsol, and corrected for its size", "program": "VASP 6.6.1, with our DFT code for the band gap and the permittivities, and pydefect 0.10.1 for the correction"}, "notes": ["An electron that might trap itself beside it wasn't sought. Only the nearest neighbours are listed, so longer bonds may be left out.", "The remaining notes are on the crystal's structure and ground state.", "In an intermetallic compound, boride, carbide or silicide of a transition metal, the gap in r²SCAN can be too wide as well as too narrow.", "With spin–orbit coupling a gap in r²SCAN is usually too narrow, so it needn't be nearer the real one than the gap without."], "structure": {"cell": {"a": 6.359, "c": 12.672}, "sites": [["Zr", "8c", 0, 0, 0.2442], ["Pt", "8d", 0.2343, 0.25, 0.125], ["Ga", "4a", 0, 0, 0], ["Bi", "4b", 0, 0, 0.5]], "relaxed_in": "r²SCAN", "starting_structure": "a calculated one from the Open Quantum Materials Database"}, "values": {"host_band_gap_eV": 1.25, "stable_charges": [0], "transition_levels": []}, "ground_state": {"method": "r²SCAN", "program": "our DFT code", "energy_above_hull_meV_per_atom": 0, "magnetic_order": "none"}, "notes_on_the_results": {"notes": ["Charges from +2 to −2 were calculated, in a supercell of 60 atoms whose images lie 11.9 Å apart. There, at one mean-value k-point, away from Γ, VASP relaxed 15 defect structures with PBEsol, and then, with r²SCAN, the best at each charge that the defect held. A relaxation stops, often at its first step in the second functional, once it is predicted to gain under 4 meV more in the first or 8 meV in the second, and that gain is counted. One that runs out of steps may have up to 50 meV left. The size correction (after Kumagai and Oba) uses a static permittivity of 22.", "VASP then ran HSE06 on one of the defect's structures and on the perfect cell, with the atoms held. Those are the states that were stable in r²SCAN or might become so, and the hybrid hasn't tested any other charge. The valence-band top is the perfect cell's highest level, moved by r²SCAN's step from its k-point to the true top, and the gap of 1.2 eV is HSE06's by our DFT code. These values leave out spin–orbit coupling, which narrows the ground state's gap by 0.14 eV.", "The defect is neutral at every Fermi level, with no level found in the gap. No positive state was found to be stable in the gap. No negative state was found to be stable in the gap.", "Counting from the valence-band top, the study from r²SCAN's energies, in the same gap, has no level in the gap.", "At a charge of 0, it has 4 Pt at 2.75 Å and 6 Zr at 3.16 to 3.23 Å, where Bi had 4 Pt at 2.81 Å and 6 Zr at 3.18 to 3.24 Å."], "on_the_method": {"known_error": "This sort of defect wasn't checked systematically, but donors' levels deeper than 0.1 eV were 0.3 eV from measured ones on average, and anion vacancies' 0.5 eV."}}, "run_times": {"this_property": ["Our DFT code, r²SCAN single point (12 atoms, 32 k-points): 12 s on 4 vCPUs (AMD EPYC).", "Our DFT code, HSE06 single point with band energies (12 atoms, 75 k-points, bands at 1 k-point): 83 s on 16 vCPUs (AMD EPYC).", "Our DFT code, r²SCAN single point with band energies (12 atoms, 75 k-points, bands at 4 k-points): 15 s on 4 vCPUs (AMD EPYC).", "Our DFT code, r²SCAN DFPT Γ-point phonons, permittivity and Born charges with their ground state (12 atoms, 5×5×5 k-mesh, further k-points of its own for the field's response): 84 s on 16 vCPUs (AMD EPYC).", "pydefect, finite-size charge corrections, 12 runs: 2 to 3 s each on 4 vCPUs (AMD EPYC), summing to 28 s.", "Its runs, timed or not, include those on the perfect crystal, and the semilocal search for the defect's structures."]}}